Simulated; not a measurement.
{"formula": "BaRuOF4", "space_group": "Pbcm", "property": "lattice thermal conductivity", "of": {"temperature_K": 300}, "method": {"name": "the phonons' Boltzmann equation with three-phonon, four-phonon and isotope scattering but none by spins, and wave-like tunnelling between branches, on forces from r²SCAN", "program": "The DFT code, phono3py 4.13 and FourPhonon 1.3, with our own scripts for the force constants", "known_error": "Our test against measurement left out runs that failed such a check."}, "notes": ["The crystal is taken as perfectly ordered, and any mixing of its elements on one kind of site, as in a solid solution, would usually lower the conductivity, and greatly if their masses differ widely.", "An element's sites are numbered in the order in which the structure lists them.", "Wavevectors q are in the reciprocal axes of the conventional cell.", "The remaining notes are on the crystal's structure and ground state.", "r²SCAN can choose the wrong magnetic order, or give one to a crystal that really has none."], "caution": "Some of these results are doubtful; see the notes after them.", "values": {"conductivity_W_per_m_K": null}, "structure": {"cell": {"a": 5.092, "b": 13.908, "c": 5.58}, "sites": [["Ba", "4d", 0.2372, 0.0922, 0.25], ["Ru", "4d", 0.1803, 0.8244, 0.25], ["O", "4c", 0.9584, 0.25, 0], ["F", "4d", 0.1254, 0.413, 0.25], ["F", "4d", 0.4909, 0.2559, 0.25], ["F", "8e", 0.3161, 0.5804, 0.5079]], "relaxed_in": "r²SCAN", "starting_structure": "a guess, made by putting other elements into another crystal's structure, and relaxing or resizing it with learned potentials"}, "ground_state": {"method": "r²SCAN", "program": "dft", "energy_above_hull_meV_per_atom": 7, "magnetic_order": "antiferromagnetic"}, "notes_on_the_results": {"notes": ["The conductivity isn't settled, since the fitted force constants miss the cubic forces by 36.6%, where the limit is 25%. That is a failure of the fit, which in a magnet or a metal can come of the electrons changing their state as the atoms move.", "The solution itself came to 2.22 W/(m K), as a mean over directions. That and the figures below may be far off, and count as no values. The force constants were fitted to the forces in 24 randomly displaced supercells, with Born charges found by perturbation theory with PBEsol+U, on the crystal as relaxed in that, with a U of 3.5 eV on Ru.", "By direction, the solution came to 1.41 W/(m K) along a, 2.10 along b and 3.14 along c.", "The forces are those of the antiferromagnetic state that was calculated, at 0 K. Its spins then have less symmetry than the crystal, so the fit averages the force constants over their domains, and misses the harmonic forces by 2.1%. Heat that the spins carry is left out, and so is their scattering of phonons. That scattering would lower the lattice's part, above all where the spins are disordered. In our test at 300 K, MnF₂, MnO and MnTe, and NiO and Fe₂O₃ with a U, came out at 0.7 to 1.4 times their measured conductivities, but Cr₂O₃ at 3.4 times.", "The heat capacity is 2.46 MJ/(m³ K). In displacements as large as classical thermal motion's, the cubic forces are 19% of the harmonic ones. The strongest bonds set that figure, which says little of a loosely held atom. Over all the modes, most of which carry little heat, the phonons' widths are on average 2.8% of their frequencies. Four-phonon collisions make 8% of the scattering of those that carry the heat.", "Half of the heat is carried by phonons below 50 cm⁻¹, and nine tenths below 256, in a spectrum that reaches 724 and whose widest gap runs from 607 to 660. Half is carried by free paths of over 13 nm, in modes that hold 1.1% of the heat capacity. Half is carried by phonons that are faster than 2.0 km/s, and half by those that live longer than 6.0 ps. These medians follow whichever modes still carry the heat, so more scattering can raise them. Those figures are of the mean over directions. In the worst one, half of the heat is carried by modes that hold 0.34% of the heat capacity, and the carriers' velocities have a median component that way of 1.4 km/s, and their lifetimes a median of 8.7 ps. In the best, those are 1.7%, 1.6 km/s and 3.6 ps.", "By frequency, in steps of 50 cm⁻¹ from zero, the shares of the heat are 49, 28, 6, 4, 3, 2, 2, 1, 1 and 2%, with 3% above 500. By branch, counted from the lowest at each wavevector, the first 6 carry 16, 17, 9, 9, 15 and 2%, and the other 78 together 32%.", "These are the 8 modes with the largest shares of the heat on this mesh of 189 wavevectors, each with its number of equivalent wavevectors, its frequency, speed and lifetime, and their joint share: branch 5 at q = (0, 1/3, 0), ×2, 40 cm⁻¹, 4.5 km/s, 17 ps, 4.1%; branch 3 at q = (1/9, 0, 0), ×2, 24 cm⁻¹, 3.2 km/s, 39 ps, 3.8%; branch 5 at q = (0, 1/3, 1/7), ×4, 55 cm⁻¹, 4.2 km/s, 9.3 ps, 3.2%; branch 2 at q = (0, 1/3, 0), ×2, 20 cm⁻¹, 2.4 km/s, 43 ps, 2.9%; branch 5 at q = (1/9, 1/3, 0), ×4, 45 cm⁻¹, 3.9 km/s, 10 ps, 2.8%; branch 5 at q = (1/9, 1/3, 1/7), ×8, 59 cm⁻¹, 3.6 km/s, 6.1 ps, 2.6%; branch 4 at q = (1/9, 0, 1/7), ×4, 49 cm⁻¹, 4.0 km/s, 6.7 ps, 2.0%; branch 1 at q = (0, 0, 1/7), ×2, 18 cm⁻¹, 2.2 km/s, 33 ps, 2.0%. The modes nearest Γ also stand for the longer waves that the mesh misses, so their shares, and those of the lowest frequencies, depend on the mesh.", "It would be 8% higher without four-phonon scattering, 1% higher with one isotope of each element, and 1% lower by relaxation times, which treat every collision as resisting the flow. Tunnelling between modes gives 14% of it, or 0.32 W/(m K), which is left out of the shares of the heat above. Our own correction for the longest sound waves, which phono3py's mesh samples poorly, gives 13% of the conductivity. In grains of 100 nm, whose walls scatter every phonon, it is 1.85 W/(m K), or 83% as much. That includes 0.32 W/(m K) of tunnelling, which was calculated again with the walls' scattering added to the modes' widths. Of the heat in those grains, tunnelling aside, half is carried below 58 cm⁻¹ and nine tenths below 306, and the lowest three branches carry 38%. With tunnelling, the conductivity within such a grain is 1.10 W/(m K) along a, 1.66 along b and 2.77 along c. Tunnelling isn't calculated again for the mean values without four-phonon scattering and with one isotope of each element, but is held at 0.32 W/(m K).", "By the fitted force constants, the lowest optical mode at Γ is 34 cm⁻¹, moving the atoms mostly along a, with 36% of its kinetic energy on Ba, 35% on Ru and 23% on F; and the lowest mode of the waves that double the cell, at q = (0, 1/2, 0), is 22 cm⁻¹, moving the atoms mostly along a, with 40% of its kinetic energy on Ba, 32% on Ru and 23% on F (10% on F3). Under 40 cm⁻¹ the fit can be off by tens of cm⁻¹, and can hide a weak instability. A mode can be low because its atoms are heavy, so these shares needn't show which atom is held most loosely.", "A separate calculation of its harmonic spectrum, by frozen waves, found no imaginary mode at its own wavevectors.", "The remaining notes are on the crystal's structure and ground state.", "In its magnetic order, a distortion strains the crystal by up to 0.5% and shifts atoms by up to 0.02 Å, which is averaged out in the structure that is given.", "Without a U, the gap in r²SCAN of a compound with moments on an open d shell can be several times too narrow.", "The ground state leaves out spin–orbit coupling, which is strong on Ru, and can change or remove the moments, and with them the order and any gap."]}, "run_times": {"this_property": ["Drawing of randomly displaced supercells: 4 s on 4 vCPUs (AMD EPYC).", "r²SCAN single point, 30 runs (spin-polarised): from 2.4 min (224 atoms, 2 k-points) to 26 min (280 atoms, 2×2×2 k-mesh) on 16 vCPUs (AMD EPYC), summing to 3.6 h.", "PBEsol+U single point, 3 runs (56 atoms, spin-polarised): from 20 s (12 k-points) to 51 s (60 k-points) on 16 vCPUs (AMD EPYC), summing to 92 s.", "PBEsol+U search for the lowest filling of the orbitals (56 atoms, 4 k-points, spin-polarised, light settings): 5.5 min on 16 vCPUs (AMD EPYC).", "PBEsol+U relaxation (56 atoms, 12 k-points, spin-polarised, 9 steps): 53 s on 16 vCPUs (AMD EPYC).", "PBEsol+U single point with band energies, 2 runs (56 atoms, 60 k-points, spin-polarised): 48 s (bands at 5 k-points) and 78 s (bands at 41 k-points) on 16 vCPUs (AMD EPYC).", "PBEsol+U DFPT permittivity and Born charges with their ground state (56 atoms, 36 k-points, 96-point k-mesh for the field's response in a reduced basis, spin-polarised): 40 min on 32 vCPUs (Intel Xeon).", "phono3py and FourPhonon, phonon Boltzmann transport with three-phonon scattering and randomly sampled four-phonon processes, after a fit of force constants to given forces (28 atoms, 189 three-phonon q-points): 6.9 min on 16 vCPUs (AMD EPYC).", "Together these used 83 vCPU-hours."]}}